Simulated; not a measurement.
{"formula": "Ti6Fe5Ir", "space_group": "Immm", "property": "Bader charges", "method": {"name": "r²SCAN, with Bader's analysis of the density", "program": "our DFT code", "known_error": "In our tests on over 100 crystals, our DFT code's and VASP's mean charges of an element differed by 0.01 e in the median, and by about 0.3 e at most, in perchlorates, where our DFT code's match a calculation with all the electrons."}, "notes": ["Sites are numbered by element in the order of the structure's list, and are given only where an element's atoms differ by 0.05 e or more.", "A Bader charge is not an oxidation state: in a salt it's usually smaller, and in an alloy it also counts how the atoms share the space.", "Our own script averages the atoms' charges, and gives any maximum of the density on a bond between two like atoms of a non-metal or metalloid to those atoms.", "Electrons between the atoms, as in an electride, count as an atom's unless the density has a maximum there.", "The values leave out spin–orbit coupling.", "The remaining notes are on the crystal's structure and ground state.", "r²SCAN puts the magnetic metals Cr, Fe and Co too low in energy beside many of their compounds, so one that has been made can seem unstable, most of all where that element is among its competing phases.", "r²SCAN can give a metal moments that are too large, or that the real one lacks, and can choose the wrong order."], "structure": {"cell": {"a": 4.242, "b": 5.993, "c": 12.699}, "sites": [["Ti", "4g", 0, 0.2417, 0], ["Ti", "8l", 0, 0.2541, 0.33], ["Fe", "2b", 0, 0.5, 0.5], ["Fe", "4i", 0, 0, 0.1667], ["Fe", "4j", 0.5, 0, 0.3341], ["Ir", "2c", 0.5, 0.5, 0]], "relaxed_in": "r²SCAN", "starting_structure": "a guess, made by putting other elements into another crystal's structure, and relaxing or resizing it with learned potentials"}, "values": {"mean_charges_e": {"Ti": 1.3, "Fe": -1.13, "Ir": -2.2}, "charges_of_unlike_sites_e": {"Fe1": -1.01, "Fe2": -1.3, "Fe3": -1.01}, "mean_basin_volumes_Å3": {"Ti": 9.7, "Fe": 16.1, "Ir": 22.8}}, "ground_state": {"method": "r²SCAN", "program": "our DFT code", "energy_above_hull_meV_per_atom": 3, "magnetic_order": "ferrimagnetic"}, "run_times": {"this_property": ["Our DFT code, r²SCAN single point with Bader charges (12 atoms, 540 k-points, spin-polarised): 60 s on 16 vCPUs (AMD EPYC)."]}}